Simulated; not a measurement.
{"formula": "Y6CN2S3", "space_group": "C2/m", "property": "band gap", "method": {"name": "HSE06, without phonons or spin–orbit coupling", "program": "dft", "known_error": "In our tests HSE06 closed several narrow gaps, of up to 0.3 eV, and an optical one of 0.75 eV. A zero can also be false where the real crystal has a lower symmetry."}, "notes": ["The calculation keeps the crystal's symmetry, so it could miss a gap that needs orbitals or charges to order, or atoms to pair."], "structure": {"cell": {"a": 6.329, "b": 10.959, "c": 6.613, "beta": 108.63}, "sites": [["Y", "4i", 0.2636, 0, 0.7893], ["Y", "8j", 0.2373, 0.1669, 0.2112], ["C", "2a", 0, 0, 0], ["N", "4g", 0, 0.3334, 0], ["S", "2d", 0, 0.5, 0.5], ["S", "4h", 0, 0.1663, 0.5]], "relaxed_in": "r²SCAN", "starting_structure": "a calculated one from the Alexandria database"}, "values": {"band_gap_eV": 0.0}, "ground_state": {"method": "r²SCAN", "program": "dft", "energy_above_hull_meV_per_atom": 10, "band_gap_eV": 0.0, "magnetic_order": "none"}, "run_times": {"this_property": ["HSE06 single point with band energies (12 atoms, 84 k-points, bands at 7 k-points): 25 s on 16 vCPUs (AMD EPYC)."]}}